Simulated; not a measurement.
{"material": "rock-salt MgO, as a (111) film at −1% biaxial strain", "wanted": "its permittivity, soft modes and gap, as a capacitor's dielectric", "series": ["rock-salt MgO, as a (hkl) film at −1% biaxial strain: the film's plane changes", "rock-salt MgO, as a (111) film under biaxial strain: the strain changes"], "method": "Plane-wave PAW DFT in VASP 6.6.1 (a patched build, r10), at 0 K and without spin, in a neutral periodic cell, Mg₈O₈. It has a cutoff of 600 eV, mostly the GW potentials, a correction for Pulay stress, and 32 k-points, moved a quarter of a step off Γ. The learned potential PET-MAD searched for distortions from 33 shaken starts, and PBEsol relaxed its lowest minimum. Each functional relaxed the atoms and the lattice itself, and went on downhill wherever a vibration at Γ was unstable, alone or with a strain, whose stiffness was taken from the learned potential. So only distortions with this cell's period were tried. The film is a bulk cell with no surfaces, which can stretch and shear out of its plane. Its strain is counted from the stress-free cell's lattice in the same functional, made cubic at its own volume, and is positive in tension. Force constants are by central differences: along all 45 directions in PBEsol, and along the soft and polar ones (3 in r²SCAN+rVV10 and 3 in the LDA) in the others, with PBEsol's between the rest. Optical permittivities and Born charges are by perturbation theory, which VASP doesn't have for meta-GGAs. So each permittivity that is labelled r²SCAN+rVV10 has that functional's structure and forces, but PBEsol's optical part and Born charges on that structure. For fields of 1 MV/cm, the atoms are relaxed at fixed strain under the field's forces on their zero-field Born charges, with the symmetry that the field leaves. Gaps are on a finer mesh through Γ. A hybrid's is for the r²SCAN+rVV10 structure, as PBEsol's gap there plus the hybrid's change from it on a coarse mesh. The dielectric-dependent hybrid is PBE0 with its share of exact exchange set to 1 over PBEsol's mean optical permittivity there.", "definitions": "Permittivities are relative and at fixed strain, for one domain with classical ions at 0 K, and have no part from moving walls, hopping defects or carriers. a, b and c are the conventional axes of the ideal rock-salt structure, as this cell deforms them. Where it shears them, values along a, b and c are along the three perpendicular directions that lie nearest to them. A mean is a third of the trace. A numerical range is for every force constant being 0.1 eV/Å² stiffer or softer, and a permittivity is given as over a value where a direction that carries a dipole is too flat to resolve. The permittivity between two fields is the change in electric displacement over the change in field, each applied to the relaxed cell. An axis's soft mode is the lowest transverse vibration that gives at least a tenth of the ions' permittivity along it, or else the one that gives most. Where several give about a tenth, a slight change in the forces can change which that is. Even with no strain, a film's plane can split equal vibrations, and so their share. A negative frequency is an imaginary one. A polar distortion is one that allows a polarisation which the ions on their ideal sites wouldn't, and may be only a dopant's off-centring. Shifts are from the nearest ideal sites, less the anions' mean shift. Their polarisation has no part from the electrons, and includes that of the atoms that move around a dopant or vacancy, which isn't ferroelectricity. Space groups hold within 0.012 Å, and coordinations are Hoppe's effective ones. A cell's framework is the bonds of the cations on Mg's sites, up to 1.3 times each one's mean length. The cell counts as its phase while it keeps most of the ideal framework's bonds, gains few others, and keeps roughly its shape, so it may be tilted, distorted, or rebuilt around a dopant.", "known_errors": ["Against measurements, where the first method is judged by marks that were set beforehand. In these checks alone, a cell with any polar distortion counts as having a 1/ε of 0, since none of the measured crystals is ferroelectric.", "1/ε of rock-salt oxides at room temperature, in r²SCAN+rVV10, PBEsol and the LDA: 4 values are off by a mean 20%, 32% and 29%, or with signs −18%, −32% and −27% (mark 20%). That passes.", "1/ε between undoped oxides or their axes, in r²SCAN+rVV10, PBEsol and the LDA: 20 changes are off by 23%, 24% and 26% of their mean size (mark 50%); the sign is right in 20, 20 and 20 of 20 (mark 80%). That passes. Scored again afterwards, with each polar cell's own permittivity: 20 changes are off by 24%, 26% and 26% of their mean size; the sign is right in 20, 19 and 20 of 20.", "Anatase's soft mode under strain, with no measurement on strained rutile, in r²SCAN+rVV10, PBEsol and the LDA: 3 changes are off by 113%, 121% and 62% of their mean size (mark 50%); the sign is right in 3, 3 and 3 of 3 (mark 100%). That misses.", "The permittivity in a field has no check against measurements for such oxides.", "Undoped oxides' soft modes at room temperature, in r²SCAN+rVV10, PBEsol and the LDA: 11 values are off by a mean 17%, 27% and 15%, or with signs −14%, −27% and −9% (mark 15%). That misses.", "Lattice constants from rutile to RuO₂, IrO₂ and SnO₂, in r²SCAN+rVV10, PBEsol and the LDA: 6 changes are off by 10%, 17% and 16% of their mean size (mark 20%); the sign is right in 6, 6 and 6 of 6 (mark 100%). That passes.", "Undoped oxides' lattice constants at room temperature, in r²SCAN+rVV10, PBEsol and the LDA: 12 values are off by a mean 0.2%, 0.3% and 1.2%, or with signs −0.2%, −0.3% and −1.2% (mark 0.5%). That passes.", "Undoped oxides' optical permittivity, which for the first method is PBEsol's on its structure, in r²SCAN+rVV10, PBEsol and the LDA: 7 values are off by a mean 15%, 16% and 15%, or with signs 15%, 16% and 15% (mark 10%). That misses.", "Undoped oxides' gaps, mostly optical ones, in HSE06, the dielectric-dependent hybrid, r²SCAN+rVV10, PBEsol and the LDA: 18 values are off by a mean 8%, 6%, 29%, 42% and 40%, or with signs −2.6%, 3.0%, −29%, −42% and −40% (mark 10%); 11 changes are off by 38%, 20%, 38%, 48% and 43% of their mean size (mark 50%); the sign is right in 10, 11, 10, 9 and 10 of 11 (mark 80%). That passes.", "Measured films of about Mg₁₃Be₃O₁₆ have a permittivity of 18 (Lee and others), nearly twice MgO's, which this method misses: r²SCAN+rVV10 gives about 9.6, against MgO's 9.5.", "A finer k-mesh moved a soft mode's force constant by up to 0.1 eV/Å² in rutile, anatase and SrTiO₃, which is about 3% of a permittivity of 100, and 30% of one of 1,000. Equivalent axes can differ by as much. Four cases were repeated whole on finer meshes, which moved their gaps by under 1%.", "In the first 63 repeats in Quantum ESPRESSO, with other potentials, PBEsol's 1/ε differed by a median 3%. Soft crystals differed more: KTaO₃'s permittivity was about 330 here and 2,500 there, and BaO's 109 and 75.", "The learned potential slightly favours polar forms. Of the first 135 cells that were searched again from another seed, two ended lower, by 1 and 4 meV per formula unit. "], "static_permittivity_normal_to_the_film": {"r²SCAN+rVV10": 9.04, "PBEsol": 9.65, "LDA": 9.02}, "static_permittivity_along_a_b_c": {"r²SCAN+rVV10": [9.02, 9.02, 9.02], "PBEsol": [9.63, 9.63, 9.63], "LDA": [9.0, 9.0, 9.0]}, "mean_static_permittivity": {"r²SCAN+rVV10": 9.02, "PBEsol": 9.63, "LDA": 9.0}, "optical_permittivity_along_a_b_c": {"PBEsol on the r²SCAN+rVV10 structure": [3.13, 3.13, 3.13], "PBEsol": [3.15, 3.15, 3.15], "LDA": [3.09, 3.09, 3.09]}, "normal to the film": {"static_permittivity's_numerical_range": {"r²SCAN+rVV10": [9.0, 9.09], "PBEsol": [9.6, 9.71], "LDA": [8.97, 9.06]}, "permittivity_between_fields_of_±1_MV_per_cm": {"r²SCAN+rVV10": 9.06, "PBEsol": 9.66, "LDA": 9.0}, "polarisation_gained_in_each_field_uC_per_cm2": {"r²SCAN+rVV10": [0.71, 0.71], "PBEsol": [0.77, 0.77], "LDA": [0.71, 0.71]}, "energy_stored_in_each_field_J_per_cm3": {"r²SCAN+rVV10": [0.36, 0.36], "PBEsol": [0.38, 0.38], "LDA": [0.35, 0.35]}}, "soft_mode_along_a_b_c_per_cm": {"r²SCAN+rVV10": [428, 428, 428], "PBEsol": [406, 406, 406], "LDA": [429, 429, 429]}, "its_share_of_the_ions'_permittivity": {"r²SCAN+rVV10": [0.67, 0.67, 0.67], "PBEsol": [0.67, 0.67, 0.67], "LDA": [0.67, 0.67, 0.67]}, "the_cell's_lowest_and_highest_optical_vibration_per_cm": {"PBEsol": [281, 571]}, "gap_eV": {"r²SCAN+rVV10": 5.88, "PBEsol": 4.77, "LDA": 5.17, "HSE06": 6.81, "dielectric-dependent hybrid": 8.28}, "dielectric-dependent_hybrid's_share_of_exact_exchange": 0.319, "space_group": {"r²SCAN+rVV10": "R-3m", "PBEsol": "R-3m", "LDA": "R-3m"}, "a_b_c_A": {"r²SCAN+rVV10": [4.164, 4.164, 4.164], "PBEsol": [4.188, 4.188, 4.188], "LDA": [4.139, 4.139, 4.139]}, "angles_deg": {"r²SCAN+rVV10": [89.5, 89.5, 89.5], "PBEsol": [89.5, 89.5, 89.5], "LDA": [89.5, 89.5, 89.5]}, "volume_per_formula_unit_A3": {"r²SCAN+rVV10": 18.05, "PBEsol": 18.36, "LDA": 17.73}, "mean_polar_shift_of_Mg_along_a_b_c_A": {"r²SCAN+rVV10": [0.0, 0.0, 0.0], "PBEsol": [0.0, 0.0, 0.0], "LDA": [0.0, 0.0, 0.0]}, "as_a_film": {"normal_along_a_b_c": [0.58, 0.58, 0.58], "mean_stress_in_the_plane_GPa": {"r²SCAN+rVV10": -4.5, "PBEsol": -4.1, "LDA": -4.4}, "energy_over_the_stress-free_cell_meV_per_formula_unit": {"r²SCAN+rVV10": 5.1, "PBEsol": 4.7, "LDA": 4.9}}, "what_explains_them_in_r²SCAN+rVV10": {"by_element": {"Mg": {"mean_bond_A": 2.082, "shortest_bond_A": 2.082, "coordination": 6.0, "largest_shift_A": 0.0, "mean_PBEsol_born_charge_along_a_b_c_e": [1.96, 1.96, 1.96]}, "O": {"largest_shift_A": 0.0, "mean_PBEsol_born_charge_along_a_b_c_e": [-1.96, -1.96, -1.96]}}, "framework's_bonds": {"ideal": 48, "lost": 0, "new": 0}, "valence_edge": {"over_the_mean_potential_at_the_oxygen_cores_eV": 121.35, "elements'_shares": {"O": 0.98}}, "conduction_edge": {"over_the_mean_potential_at_the_oxygen_cores_eV": 127.23, "elements'_shares": {"O": 0.51, "Mg": 0.49}}}, "changes": {"from": "rock-salt MgO, as a (111) film at 0% biaxial strain", "1000 over the static permittivity normal to the film": {"r²SCAN+rVV10": 4.8, "PBEsol": 4.7, "LDA": 4.7, "methods_agree_on_the_sign": "yes"}, "1000 over the mean static permittivity": {"r²SCAN+rVV10": 5.1, "PBEsol": 4.9, "LDA": 4.9, "methods_agree_on_the_sign": "yes"}, "the permittivity between fields of ±1 MV/cm normal to the film": {"r²SCAN+rVV10": -0.43, "PBEsol": -0.44, "LDA": -0.42, "methods_agree_on_the_sign": "yes"}, "the gap, in eV": {"r²SCAN+rVV10": 0.13, "PBEsol": 0.12, "LDA": 0.12, "HSE06": 0.15, "dielectric-dependent hybrid": 0.17, "methods_agree_on_the_sign": "yes"}}, "r²SCAN+rVV10_structure": {"cell_A": [[4.183, 4.183, 0.038], [4.183, 0.038, 4.183], [4.145, 0.0, -4.145]], "fractional_positions": {"Mg": "0.0000 0.0000 0.5000; 0.0000 0.0000 0.0000; 0.0000 0.5000 0.0000; 0.5000 0.0000 0.0000; 0.5000 0.0000 0.5000; 0.0000 0.5000 0.5000; 0.5000 0.5000 0.0000; 0.5000 0.5000 0.5000", "O": "0.0000 0.2500 0.2500; 0.5000 0.2500 0.7500; 0.0000 0.2500 0.7500; 0.5000 0.7500 0.2500; 0.0000 0.7500 0.7500; 0.5000 0.2500 0.2500; 0.0000 0.7500 0.2500; 0.5000 0.7500 0.7500"}}, "run_times": ["a search with the learned potential PET-MAD, 2 runs (16 atoms): 24 to 26 s each on 16 vCPUs (AMD EPYC, Intel Xeon).", "PBEsol relaxation in VASP, 4 runs (16 atoms): 27 to 64 s each on 16 vCPUs (AMD EPYC, Intel Xeon).", "PBEsol forces on displaced atoms in VASP, 2 runs (16 atoms): 86 to 213 s each on 16 vCPUs (AMD EPYC).", "r²SCAN+rVV10 relaxation in VASP, 2 runs (16 atoms): 376 to 439 s each on 16 vCPUs (AMD EPYC).", "PBEsol permittivity and Born charges by perturbation theory in VASP, 3 runs (16 atoms): 111 to 248 s each on 16 vCPUs (AMD EPYC, Intel Xeon).", "r²SCAN+rVV10 forces on displaced atoms in VASP, 3 runs (16 atoms): 254 to 389 s each on 16 vCPUs (AMD EPYC).", "r²SCAN+rVV10 relaxation under constant forces in VASP (16 atoms): 288 s on 16 vCPUs (AMD EPYC).", "r²SCAN+rVV10 levels on a fine mesh in VASP (16 atoms): 103 s on 16 vCPUs (Intel Xeon).", "PBEsol relaxation under constant forces in VASP (16 atoms): 52 s on 16 vCPUs (AMD EPYC).", "PBEsol levels on a fine mesh in VASP, 3 runs (16 atoms): 28 to 59 s each on 16 vCPUs (AMD EPYC, Intel Xeon).", "LDA relaxation in VASP, 2 runs (16 atoms): 36 to 53 s each on 16 vCPUs (AMD EPYC, Intel Xeon).", "LDA forces on displaced atoms in VASP, 2 runs (16 atoms): 42 to 139 s each on 16 vCPUs (AMD EPYC).", "LDA permittivity and Born charges by perturbation theory in VASP (16 atoms): 237 s on 16 vCPUs (AMD EPYC).", "LDA relaxation under constant forces in VASP (16 atoms): 51 s on 16 vCPUs (AMD EPYC).", "LDA levels on a fine mesh in VASP (16 atoms): 34 s on 16 vCPUs (Intel Xeon).", "HSE06 single point in VASP, 2 runs (16 atoms): 109 to 140 s each on 32 vCPUs (AMD EPYC, Intel Xeon).", "dielectric-dependent hybrid single point in VASP (16 atoms): 78 s on 32 vCPUs (Intel Xeon)."]}